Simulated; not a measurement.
{"formula": "Ag2PO4", "space_group": "I4/mmm", "property": "a calculation that gave no result", "of": {"calculation": "the phonons' Boltzmann equation", "settings": {"functional": "r2SCAN", "temperature": 300, "grain": 100}}, "method": {"name": "the phonons' Boltzmann equation, for the crystal as relaxed in r²SCAN", "program": "dft"}, "notes": ["The remaining notes are on the crystal's structure and ground state.", "Without a U, r²SCAN can turn an insulating oxide or halide with moments into a metal.", "r²SCAN can give a metal moments that are too large, or that the real one lacks, and can choose the wrong order."], "caution": "The crystal's structure or ground state is in some doubt; see the notes after the results.", "structure": {"cell": {"a": 7.297, "c": 8.998}, "sites": [["Ag", "8h", 0.2112, 0.2112, 0], ["P", "4d", 0, 0.5, 0.25], ["O", "16n", 0, 0.323, 0.1566]], "relaxed_in": "r²SCAN", "starting_structure": "a calculated one from the Alexandria database"}, "ground_state": {"method": "r²SCAN", "program": "dft", "energy_above_hull_meV_per_atom": 114, "magnetic_order": "ferromagnetic", "kind_of_order_is_decided_in_this_method": false}, "notes_on_the_results": {"notes": ["The conductivity isn't settled, since in 2 of the first 2 pairs of displaced supercells the electrons settled with other magnetic moments than the crystal's at rest. The supercells have other k-points and another smearing than the ground state, which can change a metal's moments too.", "The remaining notes are on the crystal's structure and ground state.", "The crystal lies 114 meV per atom above another structure of this formula, one built by analogy with a form of Ag₂SO₄, in space group Fddd.", "The magnetic order is undecided, since the lowest states are too close to rank with confidence."]}, "run_times": {"this_calculation": ["Drawing of randomly displaced supercells: 2 s on 4 vCPUs (AMD EPYC).", "r²SCAN single point, 4 runs (spin-polarised): from 44 s (42 atoms, 32 k-points) to 3.4 min (70 atoms, 12 k-points) on 16 vCPUs, summing to 6.2 min.", "Together these used 1.7 vCPU-hours."]}}